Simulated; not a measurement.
{"formula": "Mg7Ga2Al2", "space_group": "C2/m", "property": "plasma frequency and Fermi velocity", "method": {"name": "r²SCAN", "program": "The DFT code and BoltzTraP2 26.3.1", "known_error": "In our tests on 28 metals, its plasma frequencies missed the measured ones by 13% in the median and were mostly too high, most of all in the magnets Fe and FeSn, at 1.7 and 2.6 times the measured."}, "notes": ["BoltzTraP2 interpolated the bands from 16004 irreducible k-points. The sums over the Fermi surface are at 300 K, without spin–orbit coupling. The plasma frequency is Drude's, unscreened. All electrons are taken to have one mean free path λ, which isn't calculated. Correlations that make electrons heavier are left out."], "values": {"plasma_frequency_eV": 5.82, "rms_fermi_velocity_1e5_m_per_s": 8.41, "resistivity_times_mean_free_path_1e-16_ohm_m2": 13.1, "lowest_plasma_frequency_eV": 5.38, "highest_plasma_frequency_eV": 6.25, "resistivity_times_mean_free_path_along_best_axis_1e-16_ohm_m2": 11.8, "resistivity_times_mean_free_path_along_worst_axis_1e-16_ohm_m2": 15.1}, "structure": {"cell": {"a": 7.237, "b": 8.329, "c": 7.774, "beta": 108.35}, "sites": [["Mg", "2a", 0, 0, 0], ["Mg", "4i", 0.1401, 0, 0.4075], ["Mg", "8j", 0.2121, 0.315, 0.1812], ["Ga", "4i", 0.3921, 0, 0.192], ["Al", "4h", 0, 0.3133, 0.5]], "relaxed_in": "r²SCAN", "starting_structure": "a calculated one from the Alexandria database"}, "ground_state": {"method": "r²SCAN", "program": "dft", "energy_above_hull_meV_per_atom": 72, "magnetic_order": "none"}, "notes_on_the_results": {"notes": ["The plasma frequency is 6.25 eV at 7° from the normal to the ab plane, 5.80 along b and 5.38 at 7° from a, with a root mean square of 5.82. On their own k-mesh, these sums have 0.37 states per eV and atom at the Fermi level.", "The resistivity times λ is 11.8 × 10⁻¹⁶ Ω m² at 7° from the normal to the ab plane, 12.9 along b and 15.1 at 7° from a, with a harmonic mean of 13.1."]}, "run_times": {"this_property": ["r²SCAN single point with band energies, 19 runs (11 atoms, 245 k-points): from 8 s (bands at 294 k-points) to 1.8 min (bands at 2,286 k-points) on 16 vCPUs, summing to 9.9 min.", "BoltzTraP2, band interpolation and Boltzmann transport, 4 runs (11 atoms, 6 bands): from 7 s (107 irreducible k-points) to 27 s (2,062 irreducible k-points) on 4 vCPUs (AMD EPYC), summing to 50 s.", "BoltzTraP2, band interpolation and Boltzmann transport, 2 runs (11 atoms, 6 bands): 89 s (5,578 irreducible k-points) and 16 min (16,004 irreducible k-points) on 32 vCPUs.", "Together these used 12 vCPU-hours."]}}